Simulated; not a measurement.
{"formula": "WMoS4", "space_group": "Amm2", "property": "point defect", "of": {"defect": "Mo vacancy"}, "method": {"name": "HSE06 supercell at one k-point, with the atoms held where r²SCAN+rVV10 left them after a search in PBEsol, and corrected for its size", "program": "VASP 6.6.1, with our DFT code for the band gap and the permittivities, and pydefect 0.10.1 for the correction", "known_error": "This sort of defect wasn't checked systematically, but donors' levels deeper than 0.1 eV were 0.3 eV from measured ones on average, and anion vacancies' 0.5 eV."}, "notes": ["Charges from +2 to −4 were calculated, in a supercell of 54 atoms whose images lie 9.5 Å apart. There, at one mean-value k-point, away from Γ, VASP relaxed 51 defect structures with PBEsol, and then, with r²SCAN+rVV10, the best at each charge that the defect held. A relaxation stops, often at its first step in the second functional, once it is predicted to gain under 4 meV more in the first or 8 meV in the second, and that gain is counted. One that runs out of steps may have up to 50 meV left. The size correction (after Kumagai and Oba) uses a static permittivity of 5.3 to 14.0 by axis.", "Each charge's spin was chosen at a k-point that splits degenerate levels, and in PBEsol unless another came close there, so a higher one may be the true one.", "The remaining notes are on the crystal's structure and ground state.", "The gap in r²SCAN+rVV10 is typically 20 to 30% too narrow, by our tests."], "caution": "Some of these results are doubtful; see the notes after them.", "structure": {"cell": {"a": 3.179, "b": 12.642, "c": 5.488}, "sites": [["W", "2a", 0, 0, 0], ["Mo", "2b", 0.5, 0, 0.4978], ["S", "4d", 0, 0.1233, 0.3319], ["S", "4e", 0.5, 0.1231, 0.8329]], "relaxed_in": "r²SCAN+rVV10", "starting_structure": "a calculated one from the Open Quantum Materials Database"}, "values": {"host_band_gap_eV": 1.53, "stable_charges": [0, -1, -2, -3], "further_charges_may_be_stable": true, "transition_levels": [{"charges": "0/-1", "above_valence_band_eV": 0.41, "below_conduction_band_eV": 1.13}, {"charges": "-1/-2", "above_valence_band_eV": 0.83, "below_conduction_band_eV": 0.7}, {"charges": "-2/-3", "above_valence_band_eV": 1.42, "below_conduction_band_eV": 0.12}]}, "ground_state": {"method": "r²SCAN+rVV10", "program": "our DFT code", "energy_above_hull_meV_per_atom": 3, "magnetic_order": "none"}, "notes_on_the_results": {"notes": ["VASP then ran HSE06 on six of the defect's structures and on the perfect cell, with the atoms held. Those are the states that were stable in r²SCAN or might become so, and the hybrid hasn't tested any other charge. The valence-band top is the perfect cell's highest level, moved by r²SCAN's step from its k-point to the true top, and the gap of 1.5 eV is HSE06's by our DFT code. These values leave out spin–orbit coupling, which narrows the ground state's gap by 0.04 eV.", "As the Fermi level rises through the gap, the defect's charge goes from 0 to −1, then −2, then −3. (0/−1) lies 0.41 eV above the valence-band top and 1.13 eV below the conduction-band bottom. (−1/−2) lies 0.83 eV above the valence-band top and 0.70 eV below the conduction-band bottom. (−2/−3) lies 1.42 eV above the valence-band top and 0.12 eV below the conduction-band bottom. No positive state was found to be stable in the gap (though the crossing (+1/0) lies only 0.21 eV inside the valence band).", "Counting from the valence-band top, the study from r²SCAN+rVV10's energies, in the same gap, has (0/−1) at 0.45 eV; (−1/−2) at 0.87 eV; (−2/−3) at 1.39 eV.", "At a charge of −3, with one unpaired electron and 89% of the atoms' spin on two Mo and four W, its 6 nearest S (at first 2.41 Å away) move about 0.05 Å outwards. At a charge of −2, with two unpaired electrons and 70% of the atoms' spin on two Mo and two W, its 6 nearest S (at first 2.41 Å away) move about 0.05 Å outwards. At a charge of −1, with one unpaired electron and 47% of the atoms' spin on one Mo and one W, its 6 nearest S (at first 2.41 Å away) move about 0.05 Å outwards. At a charge of 0, its 6 nearest S (at first 2.41 Å away) move about 0.05 Å outwards.", "At a charge of −2 or above, the vacancy's holes can bond the anions around it in many ways. So further starting structures brought those anions together, or moved one towards the empty site. The most promising new structures, if any, were also relaxed in r²SCAN+rVV10, and count where it finds them clearly lower. A still lower one isn't ruled out. That near the conduction-band bottom, and at so high a charge, (−2/−3) may not lie in the gap at all, given the error of the correction for the cell's size.", "The closed shell at a charge of −4 didn't come out stable, but may be, since in r²SCAN the size correction and the valence-band top's move to HSE06's come to over two thirds of its level's height.", "The remaining notes are on the crystal's structure and ground state.", "The crystal's relaxation moved far from the starting structure."]}, "run_times": {"this_property": ["Our DFT code, r²SCAN single point, 2 runs (6 atoms): 4 s (105 k-points) and 7 s (324 k-points) on 4 vCPUs (AMD EPYC).", "Our DFT code, r²SCAN single point with band energies, 4 runs (6 atoms): from 5 s (105 k-points, bands at 39 k-points) to 9 s (243 k-points, bands at 4 k-points) on 4 vCPUs (AMD EPYC), summing to 31 s.", "Our DFT code, HSE06 single point with band energies (6 atoms, 150 k-points, bands at 4 k-points): 50 s on 16 vCPUs (AMD EPYC).", "Our DFT code, r²SCAN DFPT Γ-point phonons, permittivity and Born charges with their ground state (6 atoms, 168 k-points, further k-points of its own for the field's response): 18 s on 16 vCPUs (AMD EPYC).", "pydefect, finite-size charge corrections, 57 runs: 2 to 4 s each on 4 vCPUs, summing to 2.5 min.", "Its runs, timed or not, include those on the perfect crystal, and the semilocal search for the defect's structures."]}}